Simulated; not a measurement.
{"film": "amorphous In–Ga–Zn oxide (In:Ga:Zn = 3:1:1)", "defect": "one H in an oxygen vacancy", "method": "Plane-wave PAW DFT in VASP 6.6.1, with the potentials In_d, Ga_d_GW, Zn, O and H, at 450 eV, in a periodic amorphous cell of about 72 metal atoms, made self-consistent at the one k-point (¼, ¼, ¼). Each run begins with a rough one in PBEsol, which in a charged cell gives a BRMIX warning, as it starts from neutral atoms. Every run is a single point at a structure that r²SCAN relaxed in our DFT code, in a cell that a learned potential had quenched. A defect's structure is a minimum from a search about one site. It needn't be the lowest there, nor its charge the stable one. The cell has one defect for about 100 O, and a uniform background cancels any charge. Its O are matched to the perfect film's by the least movement, which also names any vacant site, and a distance from the defect is from the nearest of that site and its H. r²SCAN and LAK are meta-GGAs, and HSE06 is a screened hybrid. A quadrupole coupling, as NMR sees it, is C_Q = eQV_zz/h, where V_zz is the largest principal value in size of the electric field gradient at the nucleus, with the atoms at rest and no spin. η is that tensor's asymmetry, from 0 to 1, and near 1 the sign of C_Q means little. Q is 2.85783 for ²H, −25.58 for ¹⁷O, 772 for ¹¹⁵In, 107 for ⁷¹Ga and 122 for ⁶⁷Zn, in mb (Pyykkö, Mol. Phys. 116, 1328, 2018), the last good to 8%. The cores are frozen, so their polarisation is left out. The atoms described are any H, any hydroxyl's O, the nearest metal to any H on metal and, where electrons are trapped, the nearby metal or pair of metals whose spheres gain most s electrons in r²SCAN. Beside an H, those must also match the metals that hold the electrons in our DFT code. If that leaves no O or no metal, the most changed one is added, which is that within 4 Å whose 1s level the defect moves most, up or down. In, Ga and Zn count as bonded to O within 2.65, 2.35 and 2.5 Å, and to H within 2.45, 2.2 and 2.25, and H to O within 1.3.", "film's_making": "The film is modelled by 8 cubic, periodic and stoichiometric cells of 168 atoms, with no surface and no hydrogen of their own. A learned potential cooled each from a melt, at 10 K/ps from 1,900 to 700 K, at no pressure. r²SCAN relaxed the cells to zero pressure, though a cube keeps a shear stress of about 1 GPa, and aged them: it put a vacancy (neutral, and +2) or a proton at each O, or a hydride beside each metal atom, relaxed, undid that and relaxed again, and kept any form that was over 0.04 eV lower with no O–O or metal–metal bond. A wider search can still find lower ones. A sputtered or ALD film isn't made so, and its structure may differ.", "known_errors": "Against PySCF's r²SCAN with all electrons in 11 small molecules, the gradients at In, Ga and Zn were on average 10 to 12% too small with the usual potentials, and 2 to 4% with semicore ones, which free the next s and p shells. With either they were about 4% too small at O, and 3% too large at H. In four cells of amorphous InGaZnO₄, semicore potentials raised In's by 10%, Ga's by 9% and Zn's by 4%. No value here is corrected for that. In five defects' cells with the usual potentials, a cutoff of 600 eV or four k-points moved an element's in r²SCAN by under 1% on average. No larger cell was tried, and no second code has repeated a film.", "lab_check": "Against seven measured couplings of Zn, Ga and O in crystalline oxides and hydroxides, r²SCAN's median miss was 20%, which misses our bar of 15%, LAK's 20% and HSE06's 18%. r²SCAN's were 20 to 26% too small at three Ga, 43% at the one Zn, and up to 17% too large at three O. With semicore potentials, which we tried afterwards, its median miss was 18%. We found none at In or H, or in a film.", "series": "Quadrupole couplings: single H atoms in oxygen vacancies in amorphous In–Ga–Zn oxide (In:Ga:Zn = 3:1:1)", "cell": {"name": "cell 1, site 112", "atoms_with_no_defect": "In42 Ga14 Zn14 O98", "side_Å": 13.01, "film's_density_g/cm³": 6.27}, "charge": "−1", "hydrogen_is": "H on metal", "metals_about_the_vacant_site_in_the_perfect_film": "In2Ga", "atoms_within_4_Å_of_the_defect_or_described_below,_by_their_numbers_in_this_cell,_xyz_in_Å": "the vacant site: -0.33 -0.24 0.38; H 167: 0.00 0.00 0.00; Ga 52: -0.65 0.54 -1.35; In 41: 1.19 0.63 1.67; In 12: -2.54 -1.29 0.58; O 87: 2.43 0.83 0.00; O 131: -0.04 2.33 -1.43; O 108: 0.00 -0.14 3.25; O 129: -2.32 1.30 -1.20; O 151: 1.46 -2.44 -0.73; O 147: 2.00 -1.37 1.76; O 101: -0.41 -0.47 -2.92; O 99: -2.90 -0.09 2.33; O 81: 0.92 2.78 1.57; O 150: -0.75 -3.11 2.04; In 22: 3.18 -1.25 -0.14; In 37: 1.19 -3.32 1.18; In 9: 1.08 -2.05 -2.71; Ga 44: -1.67 3.15 -0.72; O 71: -2.11 2.96 1.09; In 1: 1.62 3.38 -0.44; O 82: -0.64 -3.23 -2.23", "about_this_form": ["In r²SCAN this form's highest filled level lies over the conduction edge or within 0.3 eV of it, so in a larger cell the band may take its electrons.", "Its H is bonded as at charge +1, and metals nearby trap the two further electrons. Except in Ga-rich films with no In, such forms nearly always lie over their site's form at +1 in HSE06, even with the Fermi level at the conduction edge."], "nuclei": [{"nucleus": "²H of atom 167", "is": "an H on metal", "neighbours_(and_how_many_O_each_metal_has)": "Ga at 1.59 Å (3 O), In at 2.15 Å (5 O); nearest O at 2.57 and 2.73 Å", "C_Q_MHz": {"r²SCAN": 0.081, "LAK": 0.085, "HSE06": 0.083}, "η": {"r²SCAN": 0.08, "LAK": 0.08, "HSE06": 0.08}}, {"nucleus": "¹⁷O of atom 129", "is": "the most changed O within 4 Å", "neighbours_(and_how_many_O_each_metal_has)": "Ga at 1.84 Å (3 O), Ga at 2.02 Å (5 O), In at 2.05 Å (5 O)", "from_the_defect_Å": 2.91, "in_the_perfect_film": "Ga at 1.89 Å (4 O), In at 2.10 Å (5 O), In at 2.18 Å (5 O), In at 2.44 Å (7 O)", "moved_from_there_Å": 1.79, "in_the_perfect_film_in_r²SCAN": {"C_Q_MHz": 2.06, "η": 0.5}, "C_Q_MHz": {"r²SCAN": 4.9, "LAK": 4.52, "HSE06": 5.21}, "η": {"r²SCAN": 0.32, "LAK": 0.33, "HSE06": 0.35}}, {"nucleus": "⁷¹Ga of atom 52", "is": "the nearest metal to an H on metal", "neighbours": "O at 1.84, 1.88 and 1.89 Å; H at 1.59 Å; nearest metal Ga at 2.88 Å", "from_the_defect_Å": 1.59, "in_the_perfect_film": "O at 1.83, 1.84, 1.88 and 1.89 Å; nearest metal In at 3.08 Å", "moved_from_there_Å": 0.19, "in_the_perfect_film_in_r²SCAN": {"C_Q_MHz": 22.2, "η": 0.43}, "C_Q_MHz": {"r²SCAN": 16.7, "LAK": 16.6, "HSE06": 17.2}, "η": {"r²SCAN": 0.8, "LAK": 0.78, "HSE06": 0.77}}, {"nucleus": "¹¹⁵In of atom 12", "is": "a metal with a share of the trapped electrons", "neighbours": "O at 2.15, 2.15 and 2.38 Å; nearest metal In at 3.22 Å", "from_the_defect_Å": 2.46, "in_the_perfect_film": "O at 2.06, 2.13, 2.13, 2.18 and 2.38 Å; nearest metal Ga at 3.08 Å", "moved_from_there_Å": 0.5, "s_electrons_gained_in_r²SCAN": 0.29, "in_the_perfect_film_in_r²SCAN": {"C_Q_MHz": 220, "η": 0.86}, "C_Q_MHz": {"r²SCAN": -277, "LAK": -291, "HSE06": -294}, "η": {"r²SCAN": 1.0, "LAK": 0.94, "HSE06": 0.97}}], "other_atoms_within_4_Å": {"columns": "the atom (and its neighbours), its distance from the defect in Å, C_Q in MHz in the perfect film in r²SCAN, the same here in r²SCAN, LAK and HSE06, and η here in r²SCAN", "rows": ["In 41 (5 O and 1 H, was 6 O) 2.15 117 253 251 270 0.60", "O 87 (In2Zn, was In3Zn) 2.57 2.41 2.55 2.22 2.75 0.29", "O 131 (InGa2Zn, was Ga2Zn) 2.73 3.66 1.20 -1.18 1.30 0.97", "O 108 (In2Ga, was In3Ga) 2.89 3.13 4.28 4.02 4.48 0.54", "O 151 (In3Zn) 2.93 3.69 3.36 3.14 3.52 0.74", "O 147 (In3Ga) 2.94 -2.40 -2.07 -2.01 -2.10 0.45", "O 101 (In3Ga) 2.98 3.16 -2.96 -2.87 -3.01 0.58", "O 99 (In3) 3.22 4.18 4.19 3.91 4.33 0.37", "O 81 (In4) 3.32 2.45 2.65 2.38 2.85 0.35", "O 150 (In2Ga, was In3Ga) 3.34 -2.18 4.35 4.12 4.60 0.62", "In 22 (6 O) 3.42 -301 -233 -231 -248 0.84", "In 37 (6 O) 3.53 171 166 165 174 0.70", "In 9 (5 O) 3.57 154 199 198 207 0.26", "Ga 44 (5 O, was 4 O) 3.63 -14.2 -10.5 -10.5 -10.7 0.69", "O 71 (In2Ga) 3.73 5.51 5.17 4.67 5.48 0.38", "In 1 (6 O) 3.77 200 211 210 222 0.09", "O 82 (In3) 3.98 -3.02 -2.74 -2.54 -2.83 0.66"]}, "run_times": ["r²SCAN ground state, with core levels and field gradients, in VASP, 2 runs (168 atoms): 529 to 891 s each on 16 vCPUs (AMD EPYC, Intel Xeon).", "LAK ground state, with core levels and field gradients, in VASP (168 atoms): 1,059 s on 16 vCPUs (AMD EPYC).", "HSE06 ground state, with core levels and field gradients, in VASP (168 atoms): 4,194 s on 16 vCPUs (AMD EPYC)."]}